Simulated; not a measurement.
{"formula": "LaZn2Ga", "space_group": "P6_3/mmc", "property": "electric field gradients and quadrupole couplings", "method": {"name": "r²SCAN", "program": "dft", "known_error": "In our tests on 74 crystals, 83 quadrupole couplings of various elements lay typically 10% from the measured ones, and within 25% four times in five, though small ones can be far off."}, "notes": ["The gradients are for atoms at rest. Vzz is the tensor's principal value of largest size. A coupling is the size of eQVzz/h, for the isotope's tabulated quadrupole moment Q (Stone, IAEA, INDC(NDS)-0833, 2021)."], "caution": "Some of these results are doubtful; see the notes after them.", "structure": {"cell": {"a": 4.385, "c": 10.018}, "sites": [["La", "2c", "1/3", "2/3", 0.25], ["Zn", "4f", "1/3", "2/3", 0.5757], ["Ga", "2a", 0, 0, 0]], "relaxed_in": "r²SCAN", "starting_structure": "a calculated one from the Alexandria database"}, "values": {"sites": {"La": {"Vzz_1e21_V_per_m2": 4.24, "asymmetry": 0.0, "isotope": "139La", "quadrupole_coupling_size_MHz": 21.1, "highest_NQR_line_MHz": 4.52}, "Zn": {"Vzz_1e21_V_per_m2": 1.55, "asymmetry": 0.0, "isotope": "67Zn", "quadrupole_coupling_size_MHz": 4.58, "highest_NQR_line_MHz": 1.37}, "Ga": {"Vzz_1e21_V_per_m2": -2.2, "asymmetry": 0.0, "Vzz_axis": "along c", "isotope": "69Ga", "quadrupole_coupling_size_MHz": 9.11, "highest_NQR_line_MHz": 4.56}}}, "ground_state": {"method": "r²SCAN", "program": "dft", "energy_above_hull_meV_per_atom": 89, "magnetic_order": "none"}, "notes_on_the_results": {"notes": ["By Löwdin's projections, Ga's p orbital along the axis of Vzz holds 1.07 electrons, and the two across it 1.06 each on average. These counts move charge from anions to cations, so they compare only between sites with like neighbours, and to about 0.03 electron. So small an imbalance says little about the gradient.", "At La and Zn, a coarser mesh of k-points may change the gradient by up to a quarter, or by 0.04 × 10²¹ V/m² where it is small."]}, "run_times": {"this_property": ["r²SCAN single point with electric field gradients (8 atoms, 2,888 k-points): 12 s on 16 vCPUs (Intel Xeon).", "r²SCAN single point with electric field gradients (8 atoms, 1,575 k-points): 33 s on 4 vCPUs (AMD EPYC).", "r²SCAN single point (8 atoms, 605 k-points): 23 s on 4 vCPUs (AMD EPYC).", "Together these used 6.9 vCPU-minutes."]}}